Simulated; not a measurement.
{"formula": "C6H4F2O", "space_group": "P2_12_12_1", "property": "spin–orbit splittings at the band edges", "method": {"name": "r²SCAN with spin–orbit coupling", "program": "dft", "known_error": "In our tests on 11 semiconductors with no atom heavier than tellurium, r²SCAN's split-off energies were typically 5% under the measured ones (in Carrier and Wei, arXiv:cond-mat/0403409), while its gaps are usually too narrow, and its spin splittings have had only one test against measurement (Sakano et al., arXiv:1205.3005)."}, "notes": ["The bands, and so the gap, were made self-consistent with spin–orbit coupling, with no atom moved.", "Coordinates of k are in the reciprocal axes of the conventional cell.", "The remaining notes are on the crystal's structure and ground state.", "In a crystal of molecules, the gap in r²SCAN+rVV10 was typically 35 to 45% narrower than by G₀W₀ in our tests."], "structure": {"cell": {"a": 4.851, "b": 5.544, "c": 18.692}, "sites": [["C", "4a", 0.0962, 0.1443, 0.0698], ["C", "4a", 0.1046, 0.3311, 0.1188], ["C", "4a", 0.076, 0.8541, 0.3244], ["C", "4a", 0.1047, 0.4673, 0.4205], ["C", "4a", 0.2085, 0.5208, 0.8641], ["C", "4a", 0.2282, 0.3264, 0.8181], ["H", "4a", 0.0402, 0.766, 0.0045], ["H", "4a", 0.0676, 1.0043, 0.2875], ["H", "4a", 0.0545, 0.6589, 0.8561], ["H", "4a", 0.2407, 0.1383, 0.0257], ["O", "4a", 0.1279, 0.2775, 0.4663], ["F", "4a", 0.0474, 0.3126, 0.7638], ["F", "4a", 0.1991, 0.4991, 0.6104]], "relaxed_in": "r²SCAN+rVV10", "starting_structure": "a measured one from the Crystallography Open Database"}, "values": {"r²SCAN_gap_without_the_coupling_eV": 4.53, "r²SCAN_gap_with_the_coupling_eV": 4.53, "valence_top_at": "near k = (0.28, 0.32, 0.03)", "conduction_bottom_at": "near k = (0, 0.5, 0.08)", "valence_spin_splitting_meV": 0, "conduction_spin_splitting_meV": 0}, "ground_state": {"method": "r²SCAN+rVV10", "program": "dft", "energy_above_hull_meV_per_atom": 293, "magnetic_order": "none"}, "notes_on_the_results": {"notes": ["Without the coupling, neither edge is a threefold level that lies clear of the other bands, so no split-off energy is given.", "Spins at the valence edge: the band's two branches lie within 1 meV of each other. The edge is a valley away from the k-points at which time reversal makes them meet, so it has no linear coefficient.", "Spins at the conduction edge: the band's two branches lie within 1 meV of each other. At the zone-boundary point k = (0, 0.5, 0) the level is fourfold, or nearly, so no one linear coefficient describes it.", "The remaining notes are on the crystal's structure and ground state.", "Its volume ends 9% smaller and its cell's c ends 7% shorter than in the measured structure from which it began. The calculation leaves out thermal and zero-point expansion."]}, "run_times": {"this_property": ["r²SCAN single point (52 atoms, 18 k-points): 33 s on 4 vCPUs (Intel Xeon).", "r²SCAN single point (52 atoms, 100 k-points): 26 s on 16 vCPUs (Intel Xeon).", "r²SCAN single point with band energies, 3 runs (52 atoms, 18 k-points): from 19 s (bands at 6 k-points) to 34 s (bands at 44 k-points) on 16 vCPUs (Intel Xeon), summing to 83 s.", "r²SCAN+SOC single point with band energies (52 atoms, 18 k-points, with a search for the band edges over many further k-points): 2.3 min on 16 vCPUs (Intel Xeon).", "Together these used 68 vCPU-minutes."]}}